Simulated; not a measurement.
{"material": "amorphous SiO₂/largely crystalline HfO₂ with an oxide layer of 75% Li and 25% Y", "family": "dipole layers between amorphous silica and largely crystalline hafnia", "design": {"dopant": "Y", "codopant": "Li", "share": 75}, "added_cations_1e14_per_cm2": {"Li": 5.44, "Y": 1.81}, "method": "Learned potentials made this structure. NEP89 quenched the two films, and PET-MAD relaxed them, and then, with every mass set to 25 u, melted the middle of the stack at 5000 K, held it at 3200 K for 4.5 ps, cooled it to 1400 K in 9 ps and then to 100 K, and relaxed it. r²SCAN at 500 eV (PAW, Γ point, dipole correction) then relaxed it for up to 12 steps, towards 0.12 eV/Å. Atoms tagged 0 stayed where the potentials put them, and those tagged 2 moved as one body. The undoped stacks' and crystalline oxides' values were calculated beforehand in the DFT code, with the same PAW files. A threshold shift is the vacuum step of a blank, which is the same stack with a layer of HfO₂, less this stack's.", "check_against_measurements": "This method missed its check: for six elements, differences between mean shifts were 0.32 V off, where 0.25 was allowed and predicting no change gives 0.44. That supports a large change's direction, and not its size. The other quantities are unchecked. No measured shift was compared for Li. Measured with Y alone, in other stacks: −0.14 V for 0.1 nm of its oxide, and −0.22 V for 0.7 nm (Zheng et al., IEEE Transactions on Electron Devices, 2022).", "limits": "There is no silicon channel, gate metal or fixed charge, and the layer was put at the interface by hand. The potentials have no explicit long-range electrostatics. PET-MAD's energies favour large dipoles more than r²SCAN's do, so it probably exaggerates differences between layers. The slab's free faces can set its gap. The melt's height is fixed by an assumed volume for each oxide, which the added thickness mostly repeats.", "note": "This is one small glass. Its step scatters from glass to glass by 0.6 to 1.2 V, depending on the layer, so only the mean of many is a prediction. A state's shares are as the DFT code divides it among the atoms, and another division would give other shares.", "zero_of_the_shifts": "The blank only adds HfO₂ to HfO₂, which should shift nothing, yet its vacuum step lies 0.26 ± 0.05 V from that of the stack with no layer, for an unknown cause. So the zero of these shifts is unsure by about that much, and those from the blank were mostly more negative than the measured ones.", "threshold_shift_of_all_cells_V": {"mean": -0.751, "standard_error": 0.082, "cells": 127, "mean_from_the_stack_with_no_layer": -0.49}, "r2SCAN": {"vacuum_step_hafnia_less_silica_eV": -0.56, "slab_gap_eV": 4.204, "highest_filled_state_shares": {"Si": 0.0, "O": 0.94, "Hf": 0.05, "Y": 0.0, "Li": 0.0}, "lowest_empty_state_shares": {"Si": 0.06, "O": 0.52, "Hf": 0.34, "Y": 0.04, "Li": 0.03}, "threshold_shift_V": -1.745, "largest_force_left_eV_per_angstrom": 0.031, "dopants": {"Li": {"effective_coordination_number": 3.27, "oxygen_bond_angstrom": 1.966, "share_of_its_oxygens_on_Si": 0.47, "share_of_its_oxygens_on_Hf": 0.68}, "Y": {"effective_coordination_number": 5.4, "oxygen_bond_angstrom": 2.245, "share_of_its_oxygens_on_Si": 0.67, "share_of_its_oxygens_on_Hf": 0.56}}, "Si_O_Si_bridges": 41, "oxygens_on_one_Si": 14, "O_O_bonds": 0}, "structure_from_the_learned_potentials": {"cell_angstrom": [10.5, 10.5, 28.0], "elements": "Si O Si Si Si O O Si O O Si O O O O O Si O Si O O O O Si O Si Si O O O O Si O O O Si Si Si O O O Si Si Si Si O Si O O O O O O Si O O Si O O O O O O O O O Si O O Si O O Hf Hf O O O O Hf O Hf O O O O O O O Hf O O O O Hf Hf O O O Hf Hf O O Hf Hf O O O Hf O O O O O O O Hf Hf O Hf O O O O O O O O Hf O Hf O Hf Hf O O Hf O Hf O Hf O Hf Hf O O O O Y Li Li O Li Li Li Li O Y O", "tags": "00010100000110000111010101100011010000111011011010101100001101001110101121222121112211121121222212212221221122112221221111221112121121122122111111111111111111", "positions_angstrom": [[4.517, 4.554, 6.284], [3.075, 4.313, 6.978], [4.161, 9.939, 6.302], [0.666, 6.998, 11.071], [8.043, 7.101, 6.367], [4.524, 0.662, 10.256], [4.951, 3.144, 5.628], [3.866, 0.668, 8.782], [1.1, 3.578, 8.644], [8.564, 9.489, 8.733], [5.426, 1.963, 6.645], [9.045, 9.566, 11.45], [7.398, 7.8, 10.635], [9.339, 2.092, 8.373], [1.422, 2.11, 6.537], [8.844, 5.83, 5.771], [1.598, 0.598, 7.118], [7.725, 4.595, 15.393], [4.465, 10.161, 11.53], [2.024, 7.301, 10.245], [9.036, 8.365, 6.429], [1.802, 2.593, 11.781], [6.899, 2.22, 7.21], [9.046, 4.241, 14.492], [2.257, 0.732, 8.596], [6.74, 6.367, 10.967], [8.751, 8.596, 10.149], [7.51, 6.721, 7.865], [4.508, 1.939, 7.999], [8.569, 0.456, 6.476], [2.216, 1.454, 14.204], [1.964, 4.257, 12.013], [5.689, 4.797, 7.391], [3.03, 0.047, 12.212], [2.621, 10.382, 6.082], [6.006, 6.187, 8.164], [9.541, 4.578, 6.486], [8.461, 1.982, 6.991], [5.666, 6.286, 12.213], [5.565, 6.218, 9.744], [9.912, 7.443, 10.108], [9.264, 9.726, 7.266], [1.903, 1.187, 12.638], [4.86, 6.823, 13.608], [1.624, 3.633, 7.092], [4.464, 8.645, 11.038], [10.176, 9.462, 12.678], [5.227, 0.574, 5.83], [7.546, 2.559, 11.768], [0.638, 4.596, 6.227], [0.532, 0.328, 12.458], [5.017, 7.252, 7.443], [3.253, 4.834, 11.223], [5.742, 9.723, 14.198], [9.304, 4.631, 8.12], [4.519, 5.859, 5.293], [5.155, 7.275, 5.816], [0.322, 10.137, 7.31], [7.652, 5.108, 10.772], [6.994, 10.102, 15.131], [6.736, 7.377, 5.432], [4.574, 5.865, 14.842], [4.384, 8.617, 5.395], [4.37, 9.854, 7.941], [0.807, 5.466, 11.63], [9.701, 3.569, 10.564], [8.402, 3.839, 11.568], [8.979, 3.137, 5.97], [3.363, 7.139, 12.973], [10.008, 3.449, 9.005], [8.928, 2.591, 17.204], [10.398, 4.988, 15.075], [3.718, 3.036, 21.186], [1.924, 7.54, 18.401], [8.962, 1.625, 20.701], [3.72, 1.664, 22.661], [1.971, 4.154, 20.884], [3.74, 8.288, 19.054], [0.22, 3.039, 21.182], [7.286, 7.886, 18.931], [5.27, 1.612, 18.475], [0.608, 5.667, 18.524], [5.467, 1.625, 20.7], [3.716, 6.924, 22.632], [0.143, 8.153, 19.096], [8.877, 7.778, 16.752], [7.134, 2.682, 19.076], [1.973, 9.41, 20.872], [5.275, 6.965, 18.482], [3.608, 2.908, 19.053], [7.219, 4.484, 22.705], [1.646, 9.594, 17.432], [3.715, 4.482, 22.707], [0.222, 8.294, 21.153], [5.467, 5.632, 22.27], [8.967, 4.151, 20.89], [9.151, 10.345, 16.836], [3.725, 9.72, 22.691], [8.972, 0.369, 22.278], [0.034, 8.973, 16.062], [5.467, 4.152, 20.894], [0.221, 4.484, 22.699], [7.222, 8.29, 21.157], [2.152, 4.344, 18.432], [0.218, 6.924, 22.624], [5.464, 6.879, 20.678], [1.609, 1.618, 16.771], [9.164, 6.819, 18.56], [5.476, 9.408, 20.875], [1.971, 6.884, 20.674], [0.603, 8.107, 12.321], [8.836, 4.643, 12.926], [7.216, 1.666, 22.662], [0.223, 9.721, 22.691], [0.221, 1.665, 22.652], [8.756, 1.165, 18.528], [3.723, 8.291, 21.154], [7.216, 6.924, 22.633], [7.244, 3.86, 17.25], [3.764, 0.479, 17.815], [5.717, 7.991, 16.829], [2.378, 4.325, 16.444], [8.963, 6.88, 20.675], [7.225, 9.721, 22.696], [3.363, 5.961, 18.361], [5.771, 8.098, 13.968], [10.477, 0.366, 19.082], [1.97, 5.632, 22.263], [1.187, 7.286, 16.505], [7.216, 3.038, 21.188], [0.683, 2.941, 18.994], [7.326, 9.156, 16.986], [8.968, 5.632, 22.265], [2.072, 4.307, 13.614], [6.898, 0.195, 18.24], [5.474, 0.37, 22.279], [1.975, 1.627, 20.699], [1.724, 0.991, 18.672], [8.971, 9.409, 20.873], [1.974, 0.37, 22.276], [4.379, 10.143, 14.893], [2.771, 0.123, 15.912], [3.746, 6.754, 10.926], [5.586, 2.688, 16.878], [5.831, 5.342, 17.463], [8.412, 5.078, 18.315], [9.44, 2.648, 14.532], [2.045, 5.972, 14.998], [9.896, 4.019, 18.177], [7.377, 0.849, 11.917], [9.632, 9.305, 14.172], [8.605, 1.129, 15.357], [4.485, 4.338, 16.341], [2.372, 8.851, 13.186], [6.256, 6.262, 15.834], [1.667, 9.329, 14.863], [0.983, 2.976, 15.219], [5.704, 10.383, 12.628]]}, "structure_after_r2SCAN": {"cell_angstrom": [10.5, 10.5, 28.0], "elements": "Si O Si Si Si O O Si O O Si O O O O O Si O Si O O O O Si O Si Si O O O O Si O O O Si Si Si O O O Si Si Si Si O Si O O O O O O Si O O Si O O O O O O O O O Si O O Si O O Hf Hf O O O O Hf O Hf O O O O O O O Hf O O O O Hf Hf O O O Hf Hf O O Hf Hf O O O Hf O O O O O O O Hf Hf O Hf O O O O O O O O Hf O Hf O Hf Hf O O Hf O Hf O Hf O Hf Hf O O O O Y Li Li O Li Li Li Li O Y O", "tags": "00010100000110000111010101100011010000111011011010101100001101001110101121222121112211121121222212212221221122112221221111221112121121122122111111111111111111", "positions_angstrom": [[4.517, 4.554, 6.284], [3.075, 4.313, 6.978], [4.161, 9.939, 6.302], [0.731, 7.135, 10.969], [8.043, 7.101, 6.367], [4.588, 0.784, 10.204], [4.951, 3.144, 5.628], [3.866, 0.668, 8.782], [1.1, 3.578, 8.644], [8.564, 9.489, 8.733], [5.426, 1.963, 6.645], [9.09, 9.669, 11.378], [7.444, 7.836, 10.644], [9.339, 2.092, 8.373], [1.422, 2.11, 6.537], [8.844, 5.83, 5.771], [1.598, 0.598, 7.118], [7.796, 5.012, 15.205], [4.536, 10.327, 11.495], [2.072, 7.452, 10.121], [9.036, 8.365, 6.429], [1.866, 2.779, 11.643], [6.899, 2.22, 7.21], [9.093, 4.613, 14.302], [2.257, 0.732, 8.596], [6.756, 6.411, 10.936], [8.771, 8.64, 10.142], [7.51, 6.721, 7.865], [4.508, 1.939, 7.999], [8.569, 0.456, 6.476], [2.221, 1.735, 14.066], [2.036, 4.43, 11.903], [5.689, 4.797, 7.391], [3.107, 0.247, 12.162], [2.621, 10.382, 6.082], [6.006, 6.187, 8.164], [9.541, 4.578, 6.486], [8.461, 1.982, 6.991], [5.713, 6.407, 12.192], [5.566, 6.32, 9.726], [9.945, 7.519, 10.044], [9.264, 9.726, 7.266], [1.953, 1.386, 12.517], [4.909, 7.044, 13.529], [1.624, 3.633, 7.092], [4.513, 8.811, 11.003], [10.272, 9.63, 12.551], [5.227, 0.574, 5.83], [7.57, 2.691, 11.836], [0.638, 4.596, 6.227], [0.607, 0.499, 12.266], [5.017, 7.252, 7.443], [3.315, 5.011, 11.105], [5.844, 9.969, 14.094], [9.304, 4.631, 8.12], [4.519, 5.859, 5.293], [5.155, 7.275, 5.816], [0.322, 10.137, 7.31], [7.573, 5.109, 10.602], [7.138, 10.374, 14.941], [6.736, 7.377, 5.432], [4.635, 6.145, 14.795], [4.384, 8.617, 5.395], [4.37, 9.854, 7.941], [0.857, 5.601, 11.499], [9.702, 3.617, 10.552], [8.392, 3.966, 11.512], [8.979, 3.137, 5.97], [3.405, 7.322, 12.883], [10.008, 3.449, 9.005], [9.096, 3.034, 16.987], [10.454, 5.359, 14.842], [3.867, 3.509, 20.978], [2.068, 7.959, 18.215], [9.11, 2.098, 20.493], [3.869, 2.137, 22.453], [2.12, 4.627, 20.676], [3.887, 8.725, 18.85], [0.368, 3.512, 20.974], [7.428, 8.339, 18.738], [5.402, 2.041, 18.28], [0.731, 6.092, 18.383], [5.616, 2.098, 20.492], [3.865, 7.396, 22.424], [0.286, 8.597, 18.887], [9.013, 8.172, 16.588], [7.282, 3.127, 18.869], [2.122, 9.884, 20.664], [5.408, 7.395, 18.294], [3.765, 3.372, 18.85], [7.368, 4.957, 22.497], [1.804, 9.96, 17.263], [3.864, 4.954, 22.499], [0.371, 8.767, 20.945], [5.616, 6.105, 22.062], [9.116, 4.624, 20.682], [9.28, 10.764, 16.635], [3.874, 10.193, 22.483], [9.12, 0.842, 22.07], [0.156, 9.338, 15.923], [5.616, 4.625, 20.687], [0.37, 4.957, 22.491], [7.37, 8.763, 20.949], [2.281, 4.776, 18.26], [0.367, 7.397, 22.416], [5.613, 7.352, 20.47], [1.71, 1.962, 16.599], [9.326, 7.227, 18.386], [5.625, 9.881, 20.668], [2.12, 7.356, 20.466], [0.693, 8.268, 12.203], [8.798, 4.979, 12.735], [7.365, 2.139, 22.454], [0.372, 10.194, 22.483], [0.37, 2.138, 22.444], [8.903, 1.615, 18.32], [3.872, 8.764, 20.946], [7.365, 7.397, 22.425], [7.366, 4.288, 17.074], [3.891, 0.91, 17.649], [5.861, 8.397, 16.635], [2.399, 4.684, 16.281], [9.112, 7.353, 20.467], [7.374, 10.194, 22.488], [3.5, 6.386, 18.136], [5.801, 8.346, 13.839], [10.606, 0.785, 18.884], [2.119, 6.105, 22.055], [1.294, 7.64, 16.336], [7.365, 3.511, 20.98], [0.818, 3.365, 18.792], [7.478, 9.549, 16.854], [9.117, 6.105, 22.057], [2.153, 4.53, 13.494], [7.041, 0.642, 18.045], [5.623, 0.843, 22.072], [2.124, 2.1, 20.491], [1.856, 1.396, 18.502], [9.12, 9.882, 20.665], [2.123, 0.843, 22.069], [4.515, 10.479, 14.784], [2.881, 0.474, 15.754], [3.784, 6.929, 10.846], [5.727, 3.092, 16.675], [5.97, 5.752, 17.322], [8.559, 5.503, 18.113], [9.484, 3.021, 14.318], [2.066, 6.287, 14.825], [10.037, 4.456, 17.974], [7.463, 0.967, 11.85], [9.744, 9.515, 14.045], [8.634, 1.496, 15.134], [4.589, 4.723, 16.18], [2.446, 9.073, 13.069], [6.388, 6.663, 15.687], [1.791, 9.656, 14.705], [1.008, 3.3, 15.089], [5.804, 10.585, 12.517]]}, "run_times": ["melt and quench of 2 cells with the learned potential PET-MAD, 64 runs (158 atoms): 1,985 to 5,179 s each on 4 vCPUs (AMD EPYC, Intel Xeon).", "r²SCAN relaxation, 127 runs (158 atoms): 90 to 595 s each on 16 vCPUs (AMD EPYC, Intel Xeon).", "HSE06 single point, 4 runs (158 atoms): 403 to 1,016 s each on 16 vCPUs (AMD EPYC, Intel Xeon)."]}